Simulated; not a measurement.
{"formula": "Sc6P2Se3S", "space_group": "C2/m", "property": "plasma frequency and Fermi velocity", "method": {"name": "r²SCAN", "program": "The DFT code and BoltzTraP2 26.3.1", "known_error": "In our tests on 28 metals, its plasma frequencies missed the measured ones by 13% in the median and were mostly too high, most of all in the magnets Fe and FeSn, at 1.7 and 2.6 times the measured."}, "notes": ["BoltzTraP2 interpolated the bands from 15806 irreducible k-points. The sums over the Fermi surface are at 300 K, without spin–orbit coupling. The plasma frequency is Drude's, unscreened. All electrons are taken to have one mean free path λ, which isn't calculated. Correlations that make electrons heavier are left out."], "structure": {"cell": {"a": 16.643, "b": 3.777, "c": 7.651, "beta": 104.27}, "sites": [["Sc", "4i", 0.1636, 0, 0.6009], ["Sc", "4i", 0.1727, 0, 0.0693], ["Sc", "4i", 0.4925, 0, 0.2609], ["P", "4i", 0.3335, 0, 0.1673], ["Se", "2a", 0, 0, 0], ["Se", "4i", 0.335, 0, 0.6658], ["S", "2c", 0, 0, 0.5]], "relaxed_in": "r²SCAN", "starting_structure": "a calculated one from the Alexandria database"}, "values": {"plasma_frequency_eV": 3.6, "rms_fermi_velocity_1e5_m_per_s": 4.94, "resistivity_times_mean_free_path_1e-16_ohm_m2": 19.7, "lowest_plasma_frequency_eV": 2.83, "highest_plasma_frequency_eV": 4.11, "resistivity_times_mean_free_path_along_best_axis_1e-16_ohm_m2": 15.6, "resistivity_times_mean_free_path_along_worst_axis_1e-16_ohm_m2": 29.5}, "ground_state": {"method": "r²SCAN", "program": "dft", "energy_above_hull_meV_per_atom": 15, "magnetic_order": "none"}, "notes_on_the_results": {"notes": ["The plasma frequency is 4.11 eV along b, 3.73 at 25° from the normal to the ab plane and 2.83 at 3° from [10−1], with a root mean square of 3.60. On their own k-mesh, these sums have 0.39 states per eV and atom at the Fermi level.", "The resistivity times λ is 15.6 × 10⁻¹⁶ Ω m² along b, 18.4 at 29° from the normal to the ab plane and 29.5 at 7° from [10−1], with a harmonic mean of 19.7."]}, "run_times": {"this_property": ["r²SCAN single point with band energies, 21 runs (12 atoms, 192 k-points): from 12 s (bands at 86 k-points) to 65 s (bands at 1,897 k-points) on 16 vCPUs (AMD EPYC), summing to 14 min.", "BoltzTraP2, band interpolation and Boltzmann transport, 4 runs (12 atoms, 6 bands): from 5 s (86 irreducible k-points) to 20 s (1,897 irreducible k-points) on 4 vCPUs (AMD EPYC), summing to 37 s.", "BoltzTraP2, band interpolation and Boltzmann transport, 2 runs (12 atoms, 6 bands): 87 s (5,538 irreducible k-points) and 18 min (15,806 irreducible k-points) on 32 vCPUs (AMD EPYC).", "Together these used 14 vCPU-hours."]}}